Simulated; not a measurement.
{"formula": "Ca3NiSi3", "space_group": "C2/m", "property": "optical response and colour of a metal", "method": {"name": "r²SCAN", "program": "dft", "known_error": "In our tests on 21 metals, its reflectance near 633 nm missed the measured one by 4 percentage points in the median, but by 19 to 28 in copper, TiN and AuAl₂, and in an earlier test by 38 in VN."}, "notes": ["The spectrum is that of independent particles, without local fields or spin–orbit coupling. The free electrons' damping isn't calculated, but taken as 0.1 eV. The transitions between bands are smeared by 0.1 eV, and their lifetimes, which would smooth peaks and dips, are left out.", "A reflectance is a flat surface's at normal incidence, and the colour is that of its mirror reflection in daylight. They and ε are means over polarisations. The film is free-standing and has that mean ε, and the sunlight is AM1.5G. The sphere is far smaller than the wavelength, and a value for a range is a mean over photon energy.", "The lowest plasmon is taken as the first energy at which ε₁ rises through zero with an ε₂ under 2, or under 5 if that zero is sharp. The strongest peak of energy loss can lie far higher. Over 8 eV ε₁ often grazes zero, so the plasmon can be many eV wide, and another zero could have counted. Its energy hasn't been tested against measurement."], "structure": {"cell": {"a": 10.676, "b": 4.275, "c": 13.763, "beta": 110.9}, "sites": [["Ca", "4i", 0.0251, 0, 0.384], ["Ca", "4i", 0.1031, 0, 0.9204], ["Ca", "4i", 0.2466, 0, 0.2314], ["Ni", "4i", 0.258, 0, 0.5992], ["Si", "4i", 0.3389, 0, 0.4588], ["Si", "4i", 0.3991, 0, 0.9223], ["Si", "4i", 0.449, 0, 0.7618]], "relaxed_in": "r²SCAN", "starting_structure": "a calculated one from the Alexandria database"}, "values": {"unscreened_plasma_energy_of_free_electrons_eV": 3.08, "least_unscreened_plasma_energy_over_polarisations_eV": 1.99, "polarisation_of_plasmon_and_onset": "in the direction in which the crystal conducts best", "lowest_plasmon_eV": 14.22, "interband_onset_eV": null, "reflectance_percent": {"450 nm": 43, "550 nm": 43, "633 nm": 42, "650 nm": 41}, "permittivity_at_633_nm": {"ε1": 6.6, "ε2": 14}, "interband_ε2": {"0.5 eV": 21, "0.75 eV": 15, "1 eV": 13, "1.25 eV": 15, "1.5 eV": 9.9, "2 eV": 14, "3 eV": 11, "5 eV": 7.0}, "colour_CIELAB": {"L*": 71, "a*": 0, "b*": -1, "C*": 1}, "sunlight_absorbed_by_an_opaque_piece_percent": 55, "daylight_through_a_10_nm_film_percent": 31, "width_of_hyperbolic_range_eV": 0.03, "absorption_of_a_small_sphere_in_water_um2_per_um3": {"400 to 700 nm": 16, "700 to 1350 nm": 8.4}, "mean_interband_ε2_from_800_to_2500_nm": 14}, "ground_state": {"method": "r²SCAN", "program": "dft", "energy_above_hull_meV_per_atom": 47, "magnetic_order": "none"}, "notes_on_the_results": {"notes": ["The free electrons' plasma energy is 3.08 eV (4.0 along b, 2.9 nearly perpendicular to the ab plane and 2.0 at 7° from a). The plasmon is given for light polarised in the direction in which the crystal conducts best. That polarisation's ε₁ first rises through zero at 1.45 eV, but with an ε₂ of 6.7 that is too damped to count as a plasmon. The lowest zero that is sharp, or has little loss, is the plasmon at 14.22 eV.", "Up to 8 eV, the mean ε₂ of the transitions between bands has a local peak of 14 at 2.1 eV. For light polarised in the direction in which the crystal conducts best, the ε₂ of the transitions between bands is already over 1 at 0.3 eV, the lowest energy that is looked at, so no onset is given. A clear window, in which it stays under 1 just above the plasmon, is looked for only where the plasmon lies under 5 eV.", "At 633 nm, by axis, ε is 5.2 + 19i at 33° from c, 5.6 + 8.6i along b and 9.0 + 15i at 12° from a. Depending on the polarisation, the reflectance runs from 33 to 50%, a contrast of 17 points.", "Between 0.5 and 5 eV, a small sphere of it in water absorbs with its most prominent peak at 1.44 eV, where its cross-section for each volume is 11 μm² per μm³ and ε is −0.30 + 6.9i for the polarisation that absorbs most. By 5 eV that cross-section has risen further, to 66. The sphere's plasmon needs ε₁ near −3.5 and a small ε₂.", "From 2.61 eV to 5.70 eV, ε₁ is negative for one polarisation and positive for another, and that is the widest of several such stretches. But to count as hyperbolic it has to be larger in size than ε₂ in both, and no such range is 0.05 eV wide. Within that stretch it comes nearest at 3.00 eV, where ε is −2.7 + 12i at 9° from c and 3.6 + 11i nearly perpendicular to the bc plane."]}, "run_times": {"this_property": ["r²SCAN single point with independent-particle optics (14 atoms, 240 k-points, 120-point k-mesh for the optics, 186 bands, k·p interpolation between the k-points): 52 s on 16 vCPUs (AMD EPYC)."]}}